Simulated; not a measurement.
{"material": "an amorphous solid of 12.2% Sc₂O₃, 22.0% Al₂O₃, 65.8% SiO₂ by moles", "nominal_atomic_percent": {"Al": 11.94, "O": 63.57, "Sc": 6.61, "Si": 17.87}, "how_its_cells_were_made": "The learned potential PET-MAD-S 1.6 cooled 6 melts of about 99 atoms (starting temperature 3700 to 4200 K) at 81 to 93 K/ps, with its pressure corrected to DFT's, to 45% of their starting temperature, and then to 300 K in a few ps. VASP, in r²SCAN+rVV10 without spin, then relaxed each glass's atoms and volume at 0 K. Springs kept the hot anions from pairing. So fast a quench leaves more disorder than a real glass has, and the composition may really crystallise or unmix.", "cell": "Number 4 of 6. One cell's values scatter about the glass's.", "atoms_in_the_cell": {"Al": 13, "O": 66, "Sc": 7, "Si": 18}, "structure": {"method": "A learned potential's quench, last relaxed in r²SCAN+rVV10 by our DFT code.", "cubic_cell_side_angstrom": 10.827, "positions_angstrom": {"Al": [[4.43, 7.83, 8.79], [10.51, 0.25, 8.28], [0.73, 3.71, 1.76], [1.89, 9.35, 1.5], [8.75, 6.8, 5.63], [10.52, 7.44, 1.0], [4.38, 4.95, 8.13], [8.13, 5.21, 7.89], [7.42, 4.33, 5.32], [10.36, 4.54, 10.16], [8.65, 2.92, 1.4], [2.62, 0.54, 9.35], [7.79, 7.77, 1.33]], "O": [[3.7, 3.79, 3.87], [5.75, 5.06, 4.57], [10.8, 4.82, 2.94], [1.22, 10.31, 9.0], [7.53, 8.16, 5.85], [0.54, 4.72, 8.66], [0.42, 8.38, 2.38], [6.55, 6.79, 0.69], [8.05, 8.54, 8.43], [10.7, 5.91, 0.27], [0.44, 4.24, 6.21], [3.19, 4.03, 9.05], [1.51, 8.76, 4.76], [2.01, 2.07, 9.91], [10.39, 2.03, 8.06], [5.47, 3.82, 7.34], [4.85, 6.21, 9.4], [9.53, 6.11, 7.17], [1.15, 8.43, 0.11], [8.56, 0.91, 5.21], [8.99, 2.27, 2.99], [2.36, 1.12, 7.53], [9.13, 6.94, 2.23], [9.94, 9.78, 4.12], [4.97, 8.8, 10.11], [9.08, 8.25, 0.11], [2.82, 0.98, 4.74], [3.03, 8.31, 2.4], [7.24, 5.77, 6.41], [10.29, 3.19, 0.58], [10.64, 8.17, 8.82], [6.95, 0.76, 3.04], [1.41, 2.64, 3.05], [5.0, 10.07, 3.38], [2.83, 3.56, 6.26], [4.02, 6.28, 6.97], [7.42, 6.13, 9.12], [4.12, 7.72, 4.63], [10.26, 10.38, 6.72], [3.38, 9.8, 6.23], [2.21, 6.17, 4.08], [4.36, 6.03, 2.52], [8.41, 3.66, 6.81], [5.7, 3.78, 2.18], [7.2, 2.31, 0.64], [9.48, 10.45, 9.51], [6.75, 10.47, 7.17], [4.44, 0.4, 9.3], [10.15, 7.29, 4.74], [2.65, 8.18, 8.6], [2.14, 4.06, 0.77], [7.74, 1.77, 8.55], [8.96, 4.05, 9.14], [6.06, 4.36, 10.44], [0.32, 1.12, 4.78], [8.35, 4.58, 1.82], [8.56, 5.37, 4.36], [5.6, 8.17, 7.47], [1.8, 10.75, 2.7], [5.57, 10.77, 0.94], [4.38, 2.62, 0.23], [4.7, 1.31, 6.4], [1.22, 6.66, 6.92], [7.2, 9.09, 2.2], [6.87, 2.78, 4.72], [2.95, 10.32, 0.21]], "Sc": [[1.61, 3.1, 7.74], [6.0, 1.18, 8.0], [1.75, 4.31, 4.6], [5.6, 6.86, 5.83], [3.31, 9.72, 4.08], [2.58, 7.75, 6.25], [4.69, 3.18, 5.62]], "Si": [[1.5, 1.17, 3.71], [4.57, 10.23, 10.65], [3.27, 0.57, 6.31], [5.87, 3.19, 0.68], [6.29, 5.93, 10.21], [1.27, 8.68, 9.32], [9.95, 0.1, 5.25], [4.88, 4.66, 3.2], [9.25, 5.4, 2.84], [7.05, 8.93, 7.23], [8.89, 2.74, 8.1], [3.35, 7.01, 3.32], [0.22, 5.49, 7.23], [2.98, 3.26, 10.5], [9.25, 8.87, 9.42], [6.21, 10.33, 2.39], [0.08, 8.49, 4.02], [7.85, 1.68, 3.97]]}}, "density": {"method": "The volume that VASP's r²SCAN+rVV10 gave after the learned potential's quench.", "known_error": "It was 4% from the measured density (root mean square) in 45 oxide glasses and dense films.", "g_per_cm3": 2.91}, "thermal_conductivity": {"method": "Calculated by the harmonic theory of Allen and Feldman, in r²SCAN+rVV10 without spin, by our plane-wave PAW DFT code. That relaxed the cell's atoms again at its volume, to 0.003 eV/Å, and found its force constants by perturbation theory, at 500 eV and Γ. They were interpolated to 4×4×4 wavevectors, with the long-ranged forces of the Born charges. A mode's diffusivity sums its couplings to the others by the heat flux, and we gave that sum's delta function a Gaussian's standard deviation of 1.4 meV, which is four spacings of the lower half of the modes. The modes have Bose–Einstein statistics, and the structure is frozen at every temperature. Anharmonicity, the long free paths of sound waves, any electrons' heat and a film's interfaces are left out.", "known_error": "It usually reads low, and it failed its check on films. For about 55 bulk oxide glasses at room temperature, it gave a median 0.8 of the measured value, and 0.65 to 1.1 for eight in ten. About a quarter of those were measured as diffusivities, which we multiplied by our own heat capacities. For 19 oxide and nitride films the median was 0.8 too, but that range was 0.5 to 1.6, and it predicted the changes between one laboratory's films no better than assuming none. In–Zn and In–Ga–Zn oxides read 0.45 to 0.75, and no oxide of Hf or Zr could be checked. Other temperatures are nearly unchecked, and the cold values can be much lower still, as Si₃N₄'s was at 100 K.", "at_300_k_w_per_m_k": 1.04, "along_x_y_and_z_at_300_k_w_per_m_k": [1.07, 1.03, 1.03], "by_temperature_w_per_m_k": {"100 K": 0.472, "150 K": 0.69, "200 K": 0.847, "250 K": 0.96, "300 K": 1.04, "400 K": 1.15, "500 K": 1.22, "600 K": 1.26}}, "dielectric_response": {"method": "Perturbation theory in r²SCAN+rVV10 by our DFT code, on a shifted 2×2×2 mesh, with the ions' part from the harmonic modes at Γ. One soft mode can dominate that part in a cell.", "known_error": "These weren't themselves checked against measurements. In 356 oxide cells both constants were a median 2% above those of a method in VASP, whose static constant erred by about 25% against measured oxides. That one was 1.6 to 1.8 times too high for five of nine films with much La or Zr, and only 0.4 to 0.6 of the four highest measured constants, those of Nb₂O₅, SrTa₂O₆, LaLuO₃ and a bismuth borate.", "electronic_dielectric_constant": 2.75, "static_dielectric_constant": 7.96, "mean_born_charges_e": {"Al": 2.83, "O": -1.81, "Sc": 3.37, "Si": 3.27}}, "run_times": ["r²SCAN+rVV10 relaxation, perturbation theory with a field and Allen–Feldman sums in our DFT code (104 atoms): 434 s on 16 vCPUs (AMD EPYC)."]}